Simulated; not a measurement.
{"formula": "Mg3Ni2In7", "space_group": "Cmmm", "property": "orbital make-up of the electronic states", "method": {"name": "r²SCAN, with Löwdin's projections of the states", "program": "our DFT code", "known_error": "In our tests on 61 crystals, our DFT code and VASP agreed within 0.05 eV on a centre and 1 point on a share nine times in ten, but another choice of orbitals often changes a share by 10 to 60% of itself, and typically moves a centre by 0.1 eV, or by 0.3 for an early metal's d and 0.7 for a metal's p."}, "notes": ["Our DFT code projects the states on free atoms' orbitals, made orthogonal by Löwdin's method, and our own script averages over energy, so counts and shares are approximate.", "A shell's centre is the mean energy of the middle 80% of its filled states, over all its element's atoms, and its marks are the means around their 10% and 90% points. Its count includes its share of the bonds, so a formally empty shell has one too.", "Energies are from the Fermi level, and states are counted down to −12 eV, or −17 for In 5s and In 5p. A shell may have gaps between its marks, so its centre is a mean and needn't be a level. Weight in a distant band can pull a mark far out, and the centre too.", "Densities of states are of both spins, and are converged to about 5%, except beside narrow peaks and in dips. Those at the Fermi level are averaged over about 0.1 eV, so beside a steep edge they take in its tail.", "The rest of the states lies in shells that aren't named, such as most elements' outer s, or in no orbital, as between the atoms. Most metals' empty p shells aren't projected on, so their neighbours' counts and shares take in part of that weight.", "These states are calculated without spin–orbit coupling, which would split In 5p."], "values": {"filled_shells": {"Ni 3d": {"electrons_per_atom": 9.0, "centre_eV": -1.79, "lower_mark_eV": -2.7, "upper_mark_eV": -0.9}, "In 5s": {"electrons_per_atom": 1.3, "centre_eV": -5.52, "lower_mark_eV": -8.7, "upper_mark_eV": -1.6}, "In 5p": {"electrons_per_atom": 2.3, "centre_eV": -3.32, "lower_mark_eV": -7.4, "upper_mark_eV": -0.6}}, "states_at_the_fermi_level_per_eV_per_atom": 0.41, "mean_states_per_eV_per_atom_in_ranges_from_the_fermi_level": {"−1.5 to 0 eV": 0.58, "−0.3 to 0 eV": 0.43, "0 to 0.3 eV": 0.39, "0 to 1.5 eV": 0.39}, "shares_at_the_fermi_level_percent": {"In 5p": 51, "Ni 3d": 19, "In 5s": 16, "the rest": 14}, "states_at_the_fermi_level_per_eV_per_atom_of_its_element": {"Ni 3d": 0.47, "In 5s": 0.11, "In 5p": 0.36}}, "structure": {"cell": {"a": 4.425, "b": 26.096, "c": 4.44}, "sites": [["Mg", "2a", 0, 0, 0], ["Mg", "4j", 0, 0.2055, 0.5], ["Ni", "4i", 0, 0.1444, 0], ["In", "2c", 0.5, 0, 0.5], ["In", "4i", 0, 0.297, 0], ["In", "4i", 0, 0.412, 0], ["In", "4j", 0, 0.0919, 0.5]], "relaxed_in": "r²SCAN", "starting_structure": "a calculated one from the Alexandria database"}, "ground_state": {"method": "r²SCAN", "program": "our DFT code", "energy_above_hull_meV_per_atom": 61, "magnetic_order": "none"}, "notes_on_the_results": {"notes": ["Within 1.5 eV of the Fermi level the density of states, per eV and atom and averaged over about 0.1 eV, is highest (1.28) at the lower end of that range. Within 1.5 eV of the Fermi level it is lowest (0.38) at +0.35 eV."]}, "run_times": {"this_property": ["Our DFT code, r²SCAN single point with density of states (12 atoms, 8×8×8 k-mesh, 15×15×15 k-mesh for the density of states): 1.8 min on 16 vCPUs (Intel Xeon)."]}}